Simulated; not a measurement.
{"what": "The passage of one Ca atom through monolayer 1T-ZrS₂ with no defect.", "series": ["Metals through monolayer 1T-ZrS₂ with no defect (the metal changes)", "Ca through openings in monolayer 1T-ZrS₂ (the opening changes)", "Ca through sheets with no defect (the sheet changes)"], "method": "Plane-wave PAW DFT in our DFT code, with a smooth cutoff about 330 eV, Gaussian smearing of 0.01 eV, a dipole correction and a search for lower electronic states at each minimum and top. Structures, and every value that names no other method, are from r²SCAN+rVV10 on Γ alone, at its own lattice constant. The values of HSE06+rVV10, rev-vdW-DF2, RPBE are single points at those structures, and not their own minima or saddles. HSE06's rVV10 has our DFT code's own fitted damping. RPBE has no dispersion. Each value under energies includes the change that r²SCAN+rVV10 gave on a Γ-centred 3×3 k-mesh. The periodic cell is neutral, with one guest, and the sheet free-standing, with no substrate, metal film or field. Energies are static, with no zero-point or thermal terms, and with collinear spin and no spin–orbit coupling.", "search": "The learned potential PET-MAD-S 1.6 proposed the structures: it dropped the atom on up to ten spots of each face (or of one, where they're alike) and put it at 16 random places in the sheet, all within 2.4 Å of the cell's middle, and relaxed 6 ways through, of which 2 had their minima relaxed in DFT. The minima and tops given here were then relaxed in r²SCAN+rVV10, with every atom free and the cell fixed, the tops by a climbing elastic band. The atom was also dropped on any of the usual sites that those lacked in r²SCAN+rVV10 itself. The path is the lowest over all those hops, which may be joined through copies by symmetry. Hops that looked far lower than the highest weren't climbed. No path was tried on which the atom stays behind in place of one of the sheet's, so a lower route may exist.", "lab_check": "The barriers are unchecked, as we found no measured one for a metal's passage through a known opening. Against related measurements, mostly on supported sheets or bulk crystals, r²SCAN+rVV10 missed two of our marks. Taking a top under the free atom's energy plus 0.3 eV as passable, it gave 4 of 5 reported outcomes (3 of them inferred with DFT's help), but not the only one that was blocked, Au at bilayer silica. For K on graphene it gave a binding 46% (0.46 eV) stronger, and a height just over 7% lower, than those on graphite, against marks of 25% and 7%. It met our marks on 6 bond lengths in graphene's holes (1.2% off on average; 4 are EXAFS fits of N-doped carbon powders) and on adatoms' sites and magnetism (5 of 6 right, but not Co's site).", "known_errors": "The search can miss a lower path or minimum. A second one, with other random starts and twice the effort, moved 5 of 58 random cases' barriers by over 0.1 eV: one down by 0.4 eV (53%), and four up by 8 to 14%. Another learned potential led DFT to a barrier over 0.1 eV lower in 2 of 27 (by 4 to 5%), and to such a deeper minimum in 1 of 28 (by 7% of its binding). Cells about twice as large moved 10 barriers by 0.05 eV on average (1.5% of their mean, but 45% of the smallest), and their binding energies by up to 7%, though the cases that depend most on the k-mesh weren't among them. In 4 cases VASP, on the same structures, differed by up to 0.02 eV in the barrier (at most 8%) and up to 0.13 eV in the binding energy (29% of that one).", "definitions": "A minimum counts if the guest has pulled none of the sheet's atoms from its place, or else only where no other was found. A landing is the lowest such one that an atom dropped from that side relaxed into, which can lie within the sheet, or at which the proposed paths stopped at over 1.9 Å from the middle on that side, if the way from there has the same top. A barrier is the path's top over that landing, so it leaves out the energy to get away again afterwards. The binding energy is the free atom's and the empty sheet's, less that of the deepest minimum that counts, which needn't lie on the path. A height is over the sheet's middle plane, as that lies about the atom. The solid metal is fcc Ca.", "doubts": ["Some of these results are doubtful; see the notes after them."], "empty_sheet": {"cell": "Zr16S32", "unstrained_lattice_constant_A": 3.678, "faces_are_alike": true, "widest_straight_channel_radius_to_the_nuclei_A": 1.21, "cell_moment_muB": {"r²SCAN+rVV10": 0.0, "HSE06+rVV10": 0.0, "rev-vdW-DF2": 0.0, "RPBE": 0.0}, "highest_filled_and_lowest_empty_level_from_the_upper_vacuum_eV": {"r²SCAN+rVV10": [-6.78, -5.27], "HSE06+rVV10": [-7.12, -5.12]}}, "free_atom_moment_muB": {"r²SCAN+rVV10": 0.0, "HSE06+rVV10": 0.0, "rev-vdW-DF2": 0.0, "RPBE": 0.0}, "outcome": "In r²SCAN+rVV10 the cell's moment is 2 μB at the upper landing and 0 at the top, so the barrier assumes that the spin changes freely on the way.", "energies": {"barrier_from_above_eV": {"r²SCAN+rVV10": 4.82, "HSE06+rVV10": 4.76, "rev-vdW-DF2": 4.37, "RPBE": 4.29}, "binding_energy_eV": {"r²SCAN+rVV10": 4.15, "HSE06+rVV10": 3.66, "rev-vdW-DF2": 3.87, "RPBE": 3.44}, "top_over_the_free_atom_eV": {"r²SCAN+rVV10": 0.67, "HSE06+rVV10": 1.1, "rev-vdW-DF2": 0.51, "RPBE": 0.85}, "deepest_minimum_over_the_solid_metal_eV": {"r²SCAN+rVV10": -1.91}, "top_over_the_solid_metal_eV": {"r²SCAN+rVV10": 2.9}}, "agreement": {"barrier_from_above": "The 4 functionals span 0.53 eV (11% of r²SCAN+rVV10's value), and agree on the sign.", "binding_energy": "The 4 functionals span 0.71 eV (17% of r²SCAN+rVV10's value), and agree on the sign.", "top_over_the_free_atom": "The 4 functionals span 0.59 eV (88% of r²SCAN+rVV10's value), and agree on the sign."}, "rates": {"about": "log₁₀ of the passages a second of an atom at the upper landing, by Arrhenius's law with an assumed, and not calculated, attempt frequency of 10¹³ per second. It leaves out getting away on the far side, and the atom's leaving by easier ways.", "at_100_C": {"r²SCAN+rVV10": -52.1, "HSE06+rVV10": -51.3, "rev-vdW-DF2": -46.0, "RPBE": -44.9, "spread_in_decades": 7.2}, "at_400_C": {"r²SCAN+rVV10": -23.1, "HSE06+rVV10": -22.6, "rev-vdW-DF2": -19.7, "RPBE": -19.1, "spread_in_decades": 4.0}}, "landing_from_above": {"height_A": 3.01, "nearest_neighbours_A": {"S": [2.6, 2.6, 2.6]}, "guest_hirshfeld_moment_muB": 0.02, "guest_bader_charge_e": 1.53, "largest_move_of_a_sheet_atom_A": 0.16, "cell_moment_muB": {"r²SCAN+rVV10": 2.0, "HSE06+rVV10": 2.0, "rev-vdW-DF2": 2.0, "RPBE": 2.0}, "about_the_moments": "On the finer k-mesh r²SCAN+rVV10 gives the cell 0.0 μB, so these moments, and the splitting of any levels, come partly from the coarser one.", "highest_filled_and_lowest_empty_level_from_the_upper_vacuum_eV": {"r²SCAN+rVV10": [-4.2, -4.11], "HSE06+rVV10": [-4.22, -3.96]}}, "top_of_the_path": {"height_A": -0.15, "nearest_neighbours_A": {"S": [2.72, 2.72, 2.77, 2.77, 2.86, 2.86], "Zr": [2.84, 2.84, 3.38, 3.38]}, "guest_hirshfeld_moment_muB": 0.0, "guest_bader_charge_e": 1.35, "sheet_bonds_opened": ["S–Zr from 2.57 to 4.97 Å", "S–Zr from 2.57 to 4.97 Å"], "largest_move_of_a_sheet_atom_A": 1.55, "cell_moment_muB": {"r²SCAN+rVV10": 0.0, "HSE06+rVV10": 0.0, "rev-vdW-DF2": 0.0, "RPBE": 0.0}, "highest_filled_and_lowest_empty_level_from_the_upper_vacuum_eV": {"r²SCAN+rVV10": [-5.29, -5.12], "HSE06+rVV10": [-5.34, -4.98]}, "energy_of_bending_the_sheet_alone_eV": 4.56}, "path": {"about": "From above to below, in r²SCAN+rVV10, without the finer mesh. Energies count from the landing from above, and the images' include the smearing's entropy.", "steps": [{"minimum_eV": 0.0, "height_A": 3.01, "nearest_neighbours_A": {"S": [2.6, 2.6, 2.6]}}, {"hop": "climbed", "top_eV": 4.43, "images_height_A": [3.01, 3.19, 3.16, 1.93, -0.15, -1.52, -3.18, -3.21, -3.01], "images_eV": [0.0, 0.39, 1.34, 3.16, 4.43, 3.61, 1.19, 0.26, 0.0], "images_cell_moment_muB": [2.0, 2.0, 0.0, 2.0, 0.0, 0.0, 2.0, 2.0, 2.0]}, {"minimum_eV": 0.0, "height_A": -3.01, "nearest_neighbours_A": {"S": [2.6, 2.6, 2.6]}}]}, "structures": {"about": "Cartesian positions in Å, from r²SCAN+rVV10, of the guest and of 24 of the sheet's atoms about its way.", "cell": [[14.714, 0.0, 0.0], [-7.357, 12.742, 0.0], [0.0, 0.0, 17.0]], "empty": ["Zr -0.92 1.59 0.00", "S 0.92 0.53 1.44", "S -0.92 -0.53 -1.44", "S -0.92 3.72 1.44", "S -2.76 2.65 -1.44", "Zr 0.92 -1.59 0.00", "S 2.76 -2.65 1.44", "S 0.92 -3.72 -1.44", "Zr 2.76 1.59 0.00", "S 4.60 0.53 1.44", "S 2.76 -0.53 -1.44", "Zr 0.92 4.78 0.00", "S 2.76 3.72 1.44", "S 0.92 2.65 -1.44", "Zr 4.60 -1.59 0.00", "S 4.60 2.65 -1.44", "S -4.60 -2.65 1.44", "Zr -4.60 1.59 0.00", "S -2.76 0.53 1.44", "S -4.60 -0.53 -1.44", "Zr -0.92 -4.78 0.00", "Zr -2.76 -1.59 0.00", "S -0.92 -2.65 1.44", "S -2.76 -3.72 -1.44"], "landing_from_above": ["Ca -0.92 -0.53 2.95", "Zr -0.92 1.65 -0.15", "S 0.91 0.52 1.44", "S -0.92 -0.53 -1.49", "S -0.92 3.67 1.42", "S -2.79 2.67 -1.48", "Zr 0.97 -1.62 -0.15", "S 2.72 -2.63 1.42", "S 0.91 -3.75 -1.48", "Zr 2.83 1.63 -0.02", "S 4.57 0.52 1.49", "S 2.79 -0.51 -1.48", "Zr 0.93 4.79 0.01", "S 2.74 3.70 1.48", "S 0.95 2.67 -1.48", "Zr 4.61 -1.59 0.01", "S 4.63 2.67 -1.42", "S -4.56 -2.63 1.42", "Zr -4.67 1.63 -0.03", "S -2.75 0.52 1.43", "S -4.62 -0.51 -1.48", "Zr -0.92 -4.86 -0.02", "Zr -2.81 -1.62 -0.15", "S -0.92 -2.64 1.43", "S -2.75 -3.75 -1.48"], "top_of_the_path": ["Ca 0.00 0.00 0.00", "Zr -0.99 2.27 1.39", "S 0.94 1.02 2.34", "S -0.94 -1.02 -2.34", "S -1.03 4.50 2.19", "S -2.39 2.67 -0.84", "Zr 0.99 -2.27 -1.39", "S 2.39 -2.67 0.84", "S 1.03 -4.50 -2.19", "Zr 2.78 1.79 0.73", "S 4.66 0.35 1.63", "S 2.56 -0.22 -1.27", "Zr 0.93 4.99 0.39", "S 2.85 4.02 1.86", "S 0.69 2.62 -0.54", "Zr 4.48 -1.56 -0.09", "S 4.42 2.60 -1.09", "S -4.42 -2.60 1.09", "Zr -4.48 1.57 0.09", "S -2.56 0.22 1.27", "S -4.66 -0.35 -1.63", "Zr -0.93 -4.99 -0.39", "Zr -2.78 -1.79 -0.73", "S -0.69 -2.62 0.54", "S -2.85 -4.02 -1.86"]}, "notes_on_the_results": {"doubts": ["The finer k-mesh moved r²SCAN+rVV10's barrier from 4.43 to 4.82 eV, so it probably depends on the cell's size too. On that mesh the guest leaves a band partly filled, which at this coverage costs an energy that a lone atom wouldn't pay."]}, "run_times": ["relaxation with r²SCAN+rVV10 in our DFT code (3 atoms): 7 s on 8 vCPUs (AMD EPYC).", "starting structures, relaxed by the learned potential PET-MAD-S 1.6 (48 atoms): 31 s on 4 vCPUs (AMD EPYC).", "r²SCAN+rVV10 relaxations in our DFT code, with searches for lower electronic states, 8 runs (48 to 49 atoms): 28 to 1,241 s each on 16 vCPUs (AMD EPYC, Intel Xeon).", "a search for resting places and paths, by the learned potential PET-MAD-S 1.6 (49 atoms): 290 s on 8 vCPUs (AMD EPYC).", "r²SCAN+rVV10 climbing elastic band in our DFT code, with a search for lower electronic states at its top, 2 runs (49 atoms): 840 to 1,761 s each on 16 vCPUs (AMD EPYC, Intel Xeon).", "single points in our DFT code, with searches for lower electronic states, by r²SCAN+rVV10, rev-vdW-DF2, RPBE, 4 runs (1 to 49 atoms): 56 to 1,833 s each on 16 vCPUs (AMD EPYC, Intel Xeon).", "HSE06+rVV10 single point in our DFT code, started from r²SCAN+rVV10's, with searches for lower electronic states, 2 runs (49 atoms): 28 to 33 s each on one H100.", "single points in our DFT code, with searches for lower electronic states, by r²SCAN+rVV10 (48 atoms): 32 s on 16 vCPUs (Intel Xeon).", "HSE06+rVV10 single point in our DFT code, started from r²SCAN+rVV10's, with searches for lower electronic states, 2 runs (1 to 48 atoms): 23 to 26 s each on one H200.", "r²SCAN+rVV10 relaxation of the solid metal in our DFT code (1 atoms): 32 s on 8 vCPUs (AMD EPYC)."]}